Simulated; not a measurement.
{"molecule": "La(OH)2", "what": "How dihydroxolanthanum ionises, takes up an electron and breaks into ions, in the gas", "formula": "H2LaO2", "ligands": {"OH": "hydroxo"}, "about": "Each species is calculated as one molecule in vacuum, in its lowest form found. Molecules are chosen to fill series, and some have never been made.", "series": ["The ions of M(OH)2, in the gas", "The ions of LaX2, in the gas", "The ions of La(OH)ₙ, in the gas", "Ions by the loss of OH from M(OH)2, in the gas", "Ions by the loss of X from LaX2, in the gas", "Ions by the loss of OH from La(OH)ₙ, in the gas"], "method": {"program": "PySCF 2.15.1, with density fitting. Our own code converges most of its orbitals, by direct minimisation, moves the atoms, and does some of its sums in a faster order.", "structures": "Relaxed in ωB97X-D3(BJ) and def2-TZVP (def2-SVP on C and H past 12 atoms), with core potentials beyond Kr, and with diffuse s and p functions for an anion. Differences of its forces gave the harmonic vibrations. Hirshfeld's charges and spins rest on spherical, spin-restricted Hartree–Fock atoms in their ground configurations, with fractional fillings.", "search": "A neutral's shapes, conformers and spins were searched with the learned potential OrbMol-v2, and then with DFT. Each ion was relaxed in its likely spins, first in def2-SVP, from the neutral's structure, from forms that the potential proposed and, with up to 8 atoms, from stretched and bent ones. It's the lowest form that any start reached, even if its bonds changed. Other isomers weren't searched for, and may lie lower.", "energies": "Differences of single points on those structures, with all electrons and scalar relativity (X2C), in x2c-TZVPPall with diffuse s, p and d functions (on H, x2c-TZVPall with a diffuse s). Each electronic state is the lowest found in ωB97X-D3(BJ), and the other methods start from it. Open shells are unrestricted, and so is a singlet where that was found to lower it. The main method is ωB97M-V, whose VV10 term is added after convergence, and B2GP-PLYP is a double hybrid. Each species has the spin that is lowest in ωB97M-V, unless all three other functionals put another lower. PBE0, and r²SCAN more so, tend to spread a hole or an extra electron too widely, which makes such ions too stable. An anion counts only if it holds its electron, in ωB97M-V and at its own structure, since the energy of one that doesn't depends on the basis.", "CCSD(T)": "On BHandHLYP's determinant of the same state, in x2c-QZVPPall with diffuse s to f functions (on H, x2c-TZVPPall with diffuse s and p). The empty orbitals are cut to the natural ones with fillings over about 10⁻⁴, and MP2 adds the rest. The valence is correlated, with the outer core of groups 1 to 12 and the filled d shell of groups 13 and 14. It isn't extrapolated to a complete basis.", "shared_terms": "Every method's value includes the same spin–orbit shift, from two-component X2C with Boettger's screening, in a split-valence basis, with 30% exact and 70% non-collinear Slater exchange, whose spin part is scaled where a transition metal's spin would otherwise change. In tests that scaling itself lowered a state by up to 0.14 eV (2% of an ionisation energy), and which states had it isn't recorded. The shift can also miss much of a degenerate level's lowering, which matters most in small radicals of heavy metals. Adiabatic values and thresholds are for 0 K, with the same unscaled zero-point energies. Vertical ones have none. An affinity is positive where the anion lies below the neutral.", "neutrals_whose_search_was_refined_in_PBE0-D3(BJ)_in_dft": ["La(OH)2", "OH"]}, "checks_against_measurements": ["On 24 measured vertical ionisation energies of transition metals' compounds (d⁰ and d¹⁰ halides and oxides, metallocenes and two carbonyls), ωB97M-V is off by a mean of 0.22 eV (2.3%), which passes the limit of 5% that was set beforehand, as do its trends. It had no case like this one, so this counts as unchecked.", "On 23 measured adiabatic ionisation energies of transition metals' compounds (small oxides, carbonyls, Cp compounds and three monofluorides), ωB97M-V is off by a mean of 0.22 eV (2.9%), which passes the limit of 5% that was set beforehand, as do its trends. It had no case like this one, so this counts as unchecked.", "On 36 measured adiabatic electron affinities of transition metals' compounds (mostly oxides and carbonyls, with only two halides), ωB97M-V is off by a mean of 0.20 eV (9.8%), which passes the limit of 12% that was set beforehand, as do its trends. It had no case like this one, so this counts as unchecked.", "On 14 measured vertical detachment energies (two thirds of them of metal halides' closed-shell anions), ωB97M-V is off by a mean of 0.13 eV (2.7%), but that is too few to judge. It gave no value for 1 more. Its mean signed error is -2.0%, and its largest is 0.22 eV. Its differences between related molecules are 17% off, and 5 of the 5 that are clearly not zero have the right sign. The other methods' mean errors are PBE0-D3(BJ) 11.1% on 14, r²SCAN-D4 15.0% on 14, B2GP-PLYP-D3(BJ) 5.4% on 14, CCSD(T) 1.2% on 14.", "On 16 measured thresholds of dissociative ionisation (of halomethanes, three hydrides and three carbonyls), ωB97M-V is off by a mean of 0.25 eV (2.1%), which passes the limit of 3% that was set beforehand, as do its trends. It had no case like this one, so this counts as unchecked.", "Vertical affinities and the other thresholds have no check of their own."], "check_of_the_search": "120 of these molecules, of up to 25 atoms, were drawn at random and calculated again from other starts, with twice the search. Of 63 main-group ones, 59 kept their ionisation energies and adiabatic affinity within 0.05 eV (about 0.5% of an ionisation energy), and in 1 a value changed by over 0.2 eV or only one search found the ion. Of 57 with a transition metal, 54 kept their ionisation energies and adiabatic affinity within 0.05 eV (about 0.5% of an ionisation energy), and in none a value changed by over 0.2 eV or only one search found the ion.", "check_in_a_second_code": "Psi4 1.11 repeated ωB97M-V's single points for 56 small molecules drawn at random, from its own first guess and with no search for the electronic state. Of 99 adiabatic ionisation energies and affinities, 88 agree within 0.02 eV (about 0.2% of an ionisation energy, or 1% of an affinity), and 9 differ by over 0.1 eV. In 8 of those Psi4's total energies are the higher, as they would be if it stopped in a higher state. The median difference is 0.3 meV. ", "doubts": ["Some of these results are doubtful; see the notes after them."], "ionisation": {"vertical_ionisation_energy": {"eV": {"ωB97M-V": 5.0, "PBE0-D3(BJ)": 5.14, "r²SCAN-D4": 5.09, "B2GP-PLYP-D3(BJ)": 5.12, "CCSD(T)": 5.1}, "agreement": "They agree on its sign, and span 0.14 eV (3% of ωB97M-V's).", "of_which_eV": {"spin–orbit": 0.0}}, "adiabatic_ionisation_energy": {"eV": {"ωB97M-V": 4.86, "PBE0-D3(BJ)": 4.97, "r²SCAN-D4": 4.94, "B2GP-PLYP-D3(BJ)": 5.0, "CCSD(T)": 4.97}, "agreement": "They agree on its sign, and span 0.14 eV (3% of ωB97M-V's).", "of_which_eV": {"zero-point": 0.03, "spin–orbit": 0.0}}, "the_ion's_relaxation_from_the_neutral's_structure_in_ωB97M-V_eV": -0.16, "the_orbital_that_is_emptied_in_ωB97M-V": {"percent_on": {"La 6s": 70, "La 5d": 20, "beyond the free atoms' filled and partly filled shells": 11}, "rms_radius_Å": 2.4, "without_that_electron_it_is_a": "singlet"}}, "attachment": {"vertical_electron_affinity": {"eV": {"ωB97M-V": 0.58, "PBE0-D3(BJ)": 0.54, "r²SCAN-D4": 0.41, "B2GP-PLYP-D3(BJ)": 0.58, "CCSD(T)": 0.76}, "agreement": "They agree on its sign, and span 0.35 eV (60% of ωB97M-V's).", "of_which_eV": {"spin–orbit": 0.0}}, "adiabatic_electron_affinity": {"eV": {"ωB97M-V": 0.58, "PBE0-D3(BJ)": 0.51, "r²SCAN-D4": 0.39, "B2GP-PLYP-D3(BJ)": 0.58, "CCSD(T)": 0.76}, "agreement": "They agree on its sign, and span 0.37 eV (64% of ωB97M-V's).", "of_which_eV": {"zero-point": 0.03, "spin–orbit": -0.01}}, "anion's_vertical_detachment_energy": {"eV": {"ωB97M-V": 0.63, "PBE0-D3(BJ)": 0.58, "r²SCAN-D4": 0.45, "B2GP-PLYP-D3(BJ)": 0.63, "CCSD(T)": 0.81}, "agreement": "They agree on its sign, and span 0.36 eV (57% of ωB97M-V's).", "of_which_eV": {"spin–orbit": 0.0}}, "the_ion's_relaxation_from_the_neutral's_structure_in_ωB97M-V_eV": 0.03, "the_extra_electron's_orbital_in_the_relaxed_anion_in_ωB97M-V": {"percent_on": {"La 6s": 73, "La 5d": 10, "beyond the free atoms' filled and partly filled shells": 16}, "rms_radius_Å": 3.2, "without_that_electron_it_is_a": "doublet"}}, "breaking": {"a_threshold_is": "The least energy that an electron has to bring, for two parts at rest in their lowest forms. An ion can appear later than that, since no barrier or rate of breaking is calculated, and attachment happens only at the molecule's resonances, which aren't calculated either. A negative threshold means that the step gives out energy. To break a bond into neutrals or an ion pair, an electron usually has to excite the molecule first, which can take several eV more than the energy given. Only the breaks that are listed were calculated, and another, such as one within a ligand or the loss of H2 or HX, may need less.", "breaks": [{"parts": [{"species": "La(OH)", "name": "hydroxolanthanum", "spins": {"La(OH)": "singlet", "La(OH)⁺": "doublet", "La(OH)⁻": "doublet"}, "in_ωB97M-V_eV": {"adiabatic ionisation energy": 5.34, "adiabatic electron affinity": 0.34}}, {"species": "OH", "name": "hydroxyl radical", "spins": {"OH": "doublet", "OH⁺": "triplet", "OH⁻": "singlet"}, "in_ωB97M-V_eV": {"adiabatic ionisation energy": 12.98, "adiabatic electron affinity": 1.7}}], "thresholds": [{"bond dissociation energy at 0 K": "La(OH)2 → La(OH) + OH", "eV": {"ωB97M-V": 5.12, "PBE0-D3(BJ)": 5.12, "r²SCAN-D4": 5.12, "B2GP-PLYP-D3(BJ)": 5.17, "CCSD(T)": 5.08}, "agreement": "They agree on its sign, and span 0.09 eV (2% of ωB97M-V's).", "of_which_eV": {"zero-point": -0.1, "spin–orbit": -0.01}}, {"dissociative ionisation": "e⁻ + La(OH)2 → La(OH)⁺ + OH + 2 e⁻", "eV": {"ωB97M-V": 10.46, "PBE0-D3(BJ)": 10.44, "r²SCAN-D4": 10.45, "B2GP-PLYP-D3(BJ)": 10.62, "CCSD(T)": 10.62}, "agreement": "They agree on its sign, and span 0.18 eV (2% of ωB97M-V's).", "of_which_eV": {"zero-point": -0.09, "spin–orbit": 0.03}, "dissociation_energy_of_La(OH)2⁺_into_these_in_ωB97M-V_eV": 5.6}, {"dissociative ionisation": "e⁻ + La(OH)2 → La(OH) + OH⁺ + 2 e⁻", "eV": {"ωB97M-V": 18.1, "PBE0-D3(BJ)": 18.07, "r²SCAN-D4": 18.11, "B2GP-PLYP-D3(BJ)": 18.1, "CCSD(T)": 18.0}, "agreement": "They agree on its sign, and span 0.11 eV (1% of ωB97M-V's).", "of_which_eV": {"zero-point": -0.14, "spin–orbit": -0.01}, "dissociation_energy_of_La(OH)2⁺_into_these_in_ωB97M-V_eV": 13.24}, {"dissociative attachment": "e⁻ + La(OH)2 → La(OH)⁻ + OH", "eV": {"ωB97M-V": 4.79, "PBE0-D3(BJ)": 4.63, "r²SCAN-D4": 4.63, "B2GP-PLYP-D3(BJ)": 4.82, "CCSD(T)": 4.62}, "agreement": "They agree on its sign, and span 0.20 eV (4% of ωB97M-V's).", "of_which_eV": {"zero-point": -0.12, "spin–orbit": -0.06}, "dissociation_energy_of_La(OH)2⁻_into_these_in_ωB97M-V_eV": 5.37}, {"dissociative attachment": "e⁻ + La(OH)2 → La(OH) + OH⁻", "eV": {"ωB97M-V": 3.42, "PBE0-D3(BJ)": 3.54, "r²SCAN-D4": 3.5, "B2GP-PLYP-D3(BJ)": 3.43, "CCSD(T)": 3.3}, "agreement": "They agree on its sign, and span 0.24 eV (7% of ωB97M-V's).", "of_which_eV": {"zero-point": -0.1, "spin–orbit": -0.01}, "dissociation_energy_of_La(OH)2⁻_into_these_in_ωB97M-V_eV": 4.0}, {"ion pair": "e⁻ + La(OH)2 → La(OH)⁺ + OH⁻ + e⁻", "eV": {"ωB97M-V": 8.76, "PBE0-D3(BJ)": 8.86, "r²SCAN-D4": 8.83, "B2GP-PLYP-D3(BJ)": 8.88, "CCSD(T)": 8.84}, "agreement": "They agree on its sign, and span 0.12 eV (1% of ωB97M-V's).", "of_which_eV": {"zero-point": -0.09, "spin–orbit": 0.03}}]}], "notes": ["In ωB97M-V the lowest dissociative ionisation here is e⁻ + La(OH)2 → La(OH)⁺ + OH + 2 e⁻, at 10.46 eV. It's the lowest in the other methods too.", "In ωB97M-V the lowest dissociative attachment here is e⁻ + La(OH)2 → La(OH) + OH⁻, at 3.42 eV. It's the lowest in the other methods too."]}, "structures": [{"species": "La(OH)2", "spin": "doublet", "⟨S²⟩_in_ωB97M-V": 0.75, "in_ωB97X-D3(BJ)": {"parts": [{"part": "La", "count": 1, "Hirshfeld_charge_e": 0.65, "Hirshfeld_spin": 0.98}, {"part": "OH", "count": 2, "distances_Å": {"La–O": 2.148}, "Hirshfeld_charge_e": -0.33, "Hirshfeld_spin": 0.01}], "angles_degrees": {"O–La–O": [115]}, "zero_point_energy_eV": 0.663, "harmonic_wavenumbers_cm⁻¹": "108 317 383 392 397 560 592 3976 3979", "atoms_Å": "La 0.000 0.000 0.000; O -0.462 -1.995 -0.649; H -0.445 -2.920 -0.886; O 2.013 0.295 0.689; H 2.931 0.205 0.936"}}, {"species": "La(OH)2⁺", "spin": "singlet", "starts_relaxed": {"by the learned potential": 26, "by DFT": 5}, "in_ωB97X-D3(BJ)": {"parts": [{"part": "La", "count": 1, "Hirshfeld_charge_e": 1.48}, {"part": "OH", "count": 2, "distances_Å": {"La–O": 2.089}, "Hirshfeld_charge_e": -0.24}], "angles_degrees": {"O–La–O": [112]}, "zero_point_energy_eV": 0.691, "harmonic_wavenumbers_cm⁻¹": "128 395 468 493 514 632 669 3919 3926", "atoms_Å": "La 0.000 0.000 0.000; O -2.040 0.037 0.447; H -2.929 0.250 0.738; O 0.965 1.747 0.618; H 1.210 2.604 0.972"}}, {"species": "La(OH)2⁻", "spin": "singlet", "spins_relaxed": ["singlet", "triplet"], "electronic_energies_of_other_low_spins_over_this_one_eV": {"triplet": {"ωB97M-V": 0.64, "PBE0-D3(BJ)": 0.33, "r²SCAN-D4": 0.2, "B2GP-PLYP-D3(BJ)": 0.52}}, "starts_relaxed": {"by the learned potential": 44, "by DFT": 10}, "in_ωB97X-D3(BJ)": {"parts": [{"part": "La", "count": 1, "Hirshfeld_charge_e": -0.24}, {"part": "OH", "count": 2, "distances_Å": {"La–O": 2.185}, "Hirshfeld_charge_e": -0.38}], "angles_degrees": {"O–La–O": [114]}, "zero_point_energy_eV": 0.629, "harmonic_wavenumbers_cm⁻¹": "101 193 267 273 282 503 532 3998 3999", "atoms_Å": "La 0.000 0.000 0.000; O -1.350 1.536 -0.770; H -1.914 2.154 -1.226; O 0.808 -1.315 -1.547; H 1.089 -1.816 -2.307"}}], "notes_on_the_results": {"doubts": ["In the reference determinant of B2GP-PLYP-D3(BJ), La(OH)⁻ is a mixture of spins (⟨S²⟩ is 0.93, against 0.75 for a pure doublet), which makes B2GP-PLYP-D3(BJ) less sure."]}, "run_times": ["ωB97X-D3(BJ) relaxations of a neutral species, with its vibrations, and its single points in four functionals and with spin–orbit coupling, and its ions at that structure, its Hartree–Fock orbitals and its dipole in small fields, in PySCF, 3 runs (2 to 5 atoms): 21 to 331 s each on 4 vCPUs (AMD EPYC).", "CCSD(T) in a quadruple-zeta basis, in PySCF, 3 runs (5 atoms): 112 to 450 s each on 8 vCPUs (AMD EPYC).", "search over the ions' shapes, conformers and spins, with the learned potential OrbMol-v2, 2 runs (3 to 5 atoms): 17 to 22 s each on 4 vCPUs (AMD EPYC).", "ωB97X-D3(BJ) relaxations of a cation, with its vibrations, and its single points in four functionals and with spin–orbit coupling, in PySCF, 3 runs (2 to 5 atoms): 16 to 119 s each on 4 vCPUs (AMD EPYC).", "ωB97X-D3(BJ) relaxations of an anion, with its vibrations, and its single points in four functionals and with spin–orbit coupling, in PySCF, 3 runs (2 to 5 atoms): 16 to 432 s each on 4 vCPUs (AMD EPYC).", "search over shapes, conformers and spins, with the learned potential OrbMol-v2 (3 atoms): 17 s on 4 vCPUs (AMD EPYC).", "CCSD(T) in a quadruple-zeta basis, in PySCF, 6 runs (2 to 3 atoms): 8 to 225 s each on 4 vCPUs (AMD EPYC)."]}